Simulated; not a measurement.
{"formula": "AgAuTe2S2", "space_group": "P2/c", "property": "plasma frequency and Fermi velocity", "method": {"name": "r²SCAN+rVV10", "program": "The DFT code and BoltzTraP2 26.3.1", "known_error": "In our tests on 28 metals, its plasma frequencies missed the measured ones by 13% in the median and were mostly too high, most of all in the magnets Fe and FeSn, at 1.7 and 2.6 times the measured."}, "notes": ["BoltzTraP2 interpolated the bands from 532 irreducible k-points. The sums over the Fermi surface are at 300 K, without spin–orbit coupling. The plasma frequency is Drude's, unscreened. All electrons are taken to have one mean free path λ, which isn't calculated. Correlations that make electrons heavier are left out.", "The remaining notes are on the crystal's structure and ground state.", "r²SCAN+rVV10 puts Cu's and Ag's filled d levels too high, so such a compound's gap is typically 0.6 to 1.1 eV too narrow, and can close."], "caution": "Some of these results are doubtful; see the notes after them.", "values": {"plasma_frequency_eV": 0.62, "rms_fermi_velocity_1e5_m_per_s": 3.06, "resistivity_times_mean_free_path_1e-16_ohm_m2": 401, "lowest_plasma_frequency_eV": 0.52, "highest_plasma_frequency_eV": 0.73, "resistivity_times_mean_free_path_along_best_axis_1e-16_ohm_m2": 318, "resistivity_times_mean_free_path_along_worst_axis_1e-16_ohm_m2": 509}, "structure": {"cell": {"a": 8.526, "b": 4.261, "c": 9.468, "beta": 121.79}, "sites": [["Ag", "2e", 0, 0.0339, 0.25], ["Au", "2b", 0.5, 0.5, 0], ["Te", "4g", 0.2959, 0.0977, 0.0583], ["S", "4g", 0.2274, 0.4349, 0.2292]], "relaxed_in": "r²SCAN+rVV10", "starting_structure": "a calculated one from the Open Quantum Materials Database"}, "ground_state": {"method": "r²SCAN+rVV10", "program": "dft", "energy_above_hull_meV_per_atom": 64, "magnetic_order": "none"}, "notes_on_the_results": {"notes": ["The plasma frequency is 0.73 eV at 3° from a, 0.60 at 3° from the normal to the ab plane and 0.52 along b, with a root mean square of 0.62. On their own k-mesh, these sums have 0.039 states per eV and atom at the Fermi level.", "The resistivity times λ is 318 × 10⁻¹⁶ Ω m² at 8° from a, 423 at 8° from the normal to the ab plane and 509 along b, with a harmonic mean of 401.", "In this method it has few carriers, whose number rests on a slight overlap of the bands, so these figures are only rough."]}, "run_times": {"this_property": ["r²SCAN+rVV10 single point with band energies, 5 runs (12 atoms, 144 k-points): from 13 s (bands at 80 k-points) to 30 s (bands at 532 k-points) on 16 vCPUs (AMD EPYC), summing to 1.9 min.", "BoltzTraP2, band interpolation and Boltzmann transport, 3 runs (12 atoms, 4 bands): from 3 s (532 irreducible k-points) to 4 s (203 irreducible k-points) on 4 vCPUs (Intel Xeon), summing to 11 s.", "Together these used 31 vCPU-minutes."]}}